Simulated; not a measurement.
{"formula": "PrAgAs2", "space_group": "Pnma", "property": "relaxed structure and formation energy", "method": {"name": "r²SCAN", "program": "our DFT code", "known_error": "On compounds of trivalent lanthanides with 4f in the core in our tests, it missed measured volumes by 1.5% and five formation enthalpies by 0.1 eV per atom on average. Its competing phases and elements may have used any of our builds. Put on one zero, their energies agreed within 0.13 meV per atom in nine of ten, but about one magnetic run in fifty ended in another state."}, "notes": ["A learned potential took the relaxation's first steps, and DFT finished it. No distortion of lower symmetry was looked for, except any that an order of spins or orbitals brings, so the crystal may be unstable against one.", "The hull is built from a list of measured and predicted phases of these elements, in the same method. Most of those were relaxed by a learned potential and then loosely by DFT, which in a few left the potential's cell as it was.", "The states at the Fermi level are averaged over about 0.1 eV.", "A label such as As1 counts that element's sites, in the structure's order.", "The formation energy is relative to double hcp Pr, fcc Ag and black As (not its usual form).", "Pr is calculated as trivalent, with its 4f electrons held in the core, so their moment and levels are left out. Its PAW file is pslibrary's, regenerated with an added f projector that was set by agreement with VASP.", "Holding 4f in the core leaves false steps in formation energy from one lanthanide to the next. The energy above the hull mostly cancels these steps. A frozen 4f shell overstates the lanthanides' contraction."], "values": {"formation_energy_eV_per_atom": -0.899, "energy_above_hull_meV_per_atom": 0, "band_gap_eV": 0.0, "states_at_fermi_level_per_eV_per_atom": 0.12, "unenhanced_sommerfeld_coefficient_mJ_per_K2_per_mol_of_atoms": 0.28, "density_g_per_cm3": 7.43, "volume_Å3_per_atom": 22.29, "magnetic_order_without_4f_moments": "none", "dimensions_of_bonding": 3, "is_polar": false, "nearest_neighbours_Å": {"As–As": 2.58, "Ag–As": 2.76, "Pr–As": 3.06}, "neighbours": {"Pr": "8 As at 3.06 to 3.26 Å and 4 Ag (2 at 3.53 and 2 at 3.55 Å)", "Ag": "4 As (2 at 2.76, 1 at 2.77 and 1 at 2.78 Å), 4 Ag at 2.88 Å and 4 Pr (2 at 3.53 and 2 at 3.55 Å) [AgAs₄ tetrahedron, angles 94 to 117°]", "As1": "2 As at 2.58 Å (103° apart) and 4 Pr (1 at 3.11, 2 at 3.25 and 1 at 3.26 Å)", "As2": "4 Ag (2 at 2.76, 1 at 2.77 and 1 at 2.78 Å) and 4 Pr at 3.06 Å"}, "lowest_mixture_of_other_formulas": [{"formula": "PrAs", "space_group": "Fm-3m", "share_of_atoms": 0.5, "formation_energy_eV_per_atom": -1.77, "structure_is_from": "the Materials Project"}, {"formula": "Ag", "share_of_atoms": 0.25}, {"formula": "As", "share_of_atoms": 0.25}], "energy_above_that_mixture_meV_per_atom": -14}, "measured": ["Measured at an unlisted temperature: a = 21.073 Å, b = 4.017 Å and c = 4.078 Å (Zeitschrift für Naturforschung B 58, 399, 2003; COD 7209313). The relaxed volume is 3.3% larger. In the measured cell, the relaxed fractional coordinates put every atom within 0.04 Å of its measured place.", "Measured: volume 21.57 Å³/atom (diffraction)."], "structure": {"cell": {"a": 21.475, "b": 4.046, "c": 4.104}, "sites": [["Pr", "4c", 0.1153, 0.25, 0.2235], ["Ag", "4c", 0.2502, 0.25, 0.722], ["As", "4c", 0.002, 0.25, 0.6958], ["As", "4c", 0.3371, 0.25, 0.2228]], "relaxed_in": "r²SCAN", "before_relaxation": {"source": "a measured one from the Crystallography Open Database", "space_group": "Pnma", "cell": {"a": 21.073, "b": 4.017, "c": 4.078}, "sites": [["Pr", "4c", 0.1157, 0.25, 0.2253], ["Ag", "4c", 0.2502, 0.25, 0.7244], ["As", "4c", 0.0016, 0.25, 0.7016], ["As", "4c", 0.3388, 0.25, 0.2247]]}}, "notes_on_the_results": {"notes": ["Through its 8 As, Pr shares faces with 4 Pr, edges with 4 Pr and 4 Ag, and corners with 4 Pr and 8 Ag. Through its 4 As, Ag shares edges with 4 Pr and 4 Ag, and corners with 8 Pr and 4 Ag (Ag–As–Ag 94 to 95°).", "Another structure of this formula, one built by analogy with a form of LaAgAs₂, in space group Pbcm, lies 1 meV per atom below the crystal, which counts as a tie, and has nearly the same volume.", "The relaxed crystal is itself among the listed phases, one from the Materials Project, and the Materials Project or the COD lists a sample in its space group.", "No lower state came from starting with parallel spins.", "Its electrons could fill whole bands, but these overlap the next by at least 0.77 eV."]}, "run_times": {"relaxation_and_ground_state": ["Our DFT code, r²SCAN single point, 2 runs (16 atoms): 22 s (30 k-points, spin-polarised) and 22 s (98 k-points, light settings) on 4 vCPUs (AMD EPYC).", "Our DFT code, r²SCAN single point, 3 runs (16 atoms): from 10 s (98 k-points, spin-polarised, light settings) to 19 s (280 k-points) on 16 vCPUs (AMD EPYC), summing to 43 s.", "Our DFT code, r²SCAN relaxation (16 atoms, 128 k-points, 6 steps): 22 s on 16 vCPUs (AMD EPYC).", "Our DFT code, r²SCAN single point with band energies (16 atoms, 128 k-points, bands at 134 k-points): 24 s on 16 vCPUs (AMD EPYC).", "Together these used 27 vCPU-minutes."]}}